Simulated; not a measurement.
{"formula": "Bi2CoFeO6", "space_group": "P4mm", "property": "relaxed structure and formation energy", "method": {"name": "r²SCAN+U (U = 2.3 eV on Co and 2.5 eV on Fe)", "program": "dft", "known_error": "On oxides and halides with a U in our tests, it missed measured formation enthalpies by 0.03 eV per atom and volumes by 1% on average. Its competing phases and elements may have used any of our builds. Put on one zero, their energies agreed within 0.13 meV per atom in nine of ten, but about one magnetic run in fifty ended in another state."}, "notes": ["A learned potential took the relaxation's first steps, and DFT finished it. No distortion of lower symmetry was looked for, except any that an order of spins or orbitals brings, so the crystal may be unstable against one.", "The values with spin–orbit coupling rest on a further run, with no atom moved and the spins started along c. All the others leave it out. In our tests on four compounds of Pb, formation energies lay 0.12 eV per atom below measured enthalpies on average without the coupling, and 0.03 below with it.", "The hull is built from a list of measured and predicted phases of these elements, in the same method. Most of those were relaxed by a learned potential and then loosely by DFT, which in a few left the potential's cell as it was.", "The energies of the metals with a U, and of O₂, F₂ and Cl₂, each have a shift that is fitted to measured formation enthalpies.", "A label such as Bi1 counts that element's sites, in the structure's order.", "The formation energy is relative to rhombohedral Bi, Co's fitted energy, Fe's fitted energy and O₂'s fitted energy.", "Our list of phases has no other structure of this formula, so none was compared.", "The relaxed crystal is itself among the listed phases, one from the Materials Project.", "Its gap is called direct or indirect in the zone of the magnetic cell, which is twice as large as the crystal's primitive cell and folds its bands.", "In our tests on oxides, the gap in r²SCAN with a U missed measured ones by 0.5 eV on average, and was about as often too wide as too narrow.", "With spin–orbit coupling a gap in r²SCAN+U is usually too narrow, so it needn't be nearer the real one than the gap without.", "r²SCAN+U can choose the wrong magnetic order, or give one to a crystal that really has none."], "caution": "Some of these results are doubtful; see the notes after them.", "structure": {"cell": {"a": 3.721, "c": 9.536}, "sites": [["Bi", "1a", 0, 0, 0], ["Bi", "1a", 0, 0, 0.4936], ["Co", "1b", 0.5, 0.5, 0.2123], ["Fe", "1b", 0.5, 0.5, 0.7105], ["O", "1b", 0.5, 0.5, 0.3971], ["O", "1b", 0.5, 0.5, 0.9004], ["O", "2c", 0.5, 0, 0.1383], ["O", "2c", 0.5, 0, 0.6327]], "relaxed_in": "r²SCAN+U (U = 2.3 eV on Co and 2.5 eV on Fe)", "before_relaxation": {"source": "a calculated one from the Materials Project", "space_group": "P4mm", "cell": {"a": 3.763, "c": 9.764}, "sites": [["Bi", "1a", 0, 0, 0], ["Bi", "1a", 0, 0, 0.4936], ["Co", "1b", 0.5, 0.5, 0.2118], ["Fe", "1b", 0.5, 0.5, 0.71], ["O", "1b", 0.5, 0.5, 0.3924], ["O", "1b", 0.5, 0.5, 0.8968], ["O", "2c", 0.5, 0, 0.135], ["O", "2c", 0.5, 0, 0.6296]]}}, "values": {"formation_energy_eV_per_atom": -1.391, "energy_above_hull_meV_per_atom": 34, "band_gap_eV": 1.89, "gap_is_direct": false, "least_direct_gap_eV": 2.09, "density_g_per_cm3": 7.91, "volume_Å3_per_atom": 13.21, "magnetic_order": "antiferromagnetic", "kind_of_order_is_decided_in_this_method": true, "net_moment_μB_per_formula_unit": 0.0, "formation_energy_with_spin_orbit_eV_per_atom": -1.297, "band_gap_with_spin_orbit_eV": 1.64, "dimensions_of_bonding": 3, "is_polar": true, "nearest_neighbours_Å": {"Co–O": 1.76, "Fe–O": 1.81, "Bi–O": 2.28}, "neighbours": {"Bi1 and Bi2": "8 O (4 at 2.28 to 2.29 and 4 at 2.79 to 2.80 Å)", "Co": "5 O (1 at 1.76 and 4 at 1.99 Å) [CoO₅ square pyramid]", "Fe": "5 O (1 at 1.81 and 4 at 2.00 Å) [FeO₅ square pyramid]", "O1": "1 Co at 1.76 Å and 4 Bi at 2.79 Å", "O2": "1 Fe at 1.81 Å and 4 Bi at 2.80 Å", "O3": "2 Co at 1.99 Å (139° apart) and 2 Bi at 2.28 Å", "O4": "2 Fe at 2.00 Å (137° apart) and 2 Bi at 2.29 Å"}, "shortest_distances_of_other_pairs_Å": {"Bi–Co": 3.32, "Bi–Fe": 3.35, "Bi–Bi": 3.72, "Co–Co": 3.72, "Fe–Fe": 3.72}, "lowest_mixture_of_other_formulas": [{"formula": "Bi2O3", "space_group": "P2_1/c", "share_of_atoms": 0.333, "formation_energy_eV_per_atom": -1.373, "structure_is_from": "the Materials Project"}, {"formula": "Fe2O3", "space_group": "R-3c", "share_of_atoms": 0.25, "formation_energy_eV_per_atom": -1.703, "structure_is_from": "the Materials Project"}, {"formula": "Co3O4", "space_group": "Fd-3m", "share_of_atoms": 0.233, "formation_energy_eV_per_atom": -1.309, "structure_is_from": "the Materials Project"}, {"formula": "Bi4O7", "space_group": "P-1", "share_of_atoms": 0.183, "formation_energy_eV_per_atom": -1.291, "structure_is_from": "the Materials Project"}], "energy_above_that_mixture_meV_per_atom": 34}, "notes_on_the_results": {"notes": ["Through its 8 O, Bi1 shares faces with 4 Bi, edges with 4 Co, and corners with 4 Bi and 4 Fe. Through its 8 O, Bi2 shares faces with 4 Bi, edges with 4 Fe, and corners with 4 Bi and 4 Co. Through its 5 O, Co shares edges with 4 Bi, and corners with 4 Bi and 4 Co (Co–O–Co 139°). Through its 5 O, Fe shares edges with 4 Bi, and corners with 4 Bi and 4 Fe (Fe–O–Fe 137°).", "The strongest bonds, judged by their lengths, form layers, but the longer bonds between those, of which the shortest is Bi–O at 2.79 Å, add up to enough for the network to count as three-dimensional.", "Occupations of the d shells' natural orbitals, out of 1 for each spin, with U = 2.3 eV on Co and 2.5 eV on Fe: Co, majority 1.00, 0.99 × 4 and minority 0.99, 0.33, 0.24 × 2, 0.21; Fe, majority 1.00, 0.99 × 4 and minority 0.24, 0.22, 0.18 × 2, 0.05.", "The electrons with a U may settle in several states, and this is the lowest that a search found in this cell."]}, "run_times": {"relaxation_and_ground_state": ["r²SCAN+U single point, 19 runs (spin-polarised): from 13 s (10 atoms, 72 k-points, light settings) to 29 s (20 atoms, 54 k-points, light settings) on 4 vCPUs (AMD EPYC), summing to 5.9 min.", "r²SCAN+U single point, 2 runs (40 atoms, 3×3×3 k-mesh, spin-polarised, light settings): 16 to 23 s each on 16 vCPUs (AMD EPYC).", "r²SCAN+U search for the lowest filling of the orbitals, 2 runs (spin-polarised, light settings): 12 s (20 atoms, 8 k-points) and 14 s (10 atoms, 16 k-points) on 4 vCPUs (AMD EPYC).", "r²SCAN+U relaxation (10 atoms, 72 k-points, spin-polarised, 7 steps): 31 s on 4 vCPUs (AMD EPYC).", "r²SCAN+U relaxation, 5 runs (spin-polarised): from 10 s (10 atoms, 294 k-points, 2 steps) to 20 s (20 atoms, 36 k-points, 8 steps) on 16 vCPUs (AMD EPYC), summing to 77 s.", "r²SCAN+U single point (10 atoms, 72 k-points, light settings): 13 s on 4 vCPUs (AMD EPYC).", "r²SCAN+U relaxation (10 atoms, 72 k-points, 20 steps): 2.9 min on 4 vCPUs (AMD EPYC).", "r²SCAN+U relaxation (10 atoms, 384 k-points, 5 steps): 31 s on 16 vCPUs (AMD EPYC).", "r²SCAN+U single point with band energies, 2 runs (20 atoms, 150 k-points, spin-polarised): 18 s (bands at 7 k-points) and 27 s (bands at 44 k-points) on 16 vCPUs (AMD EPYC).", "r²SCAN+U single point with band energies (20 atoms, 32 k-points, bands at 11 k-points, spin-polarised): 25 s on 4 vCPUs (AMD EPYC).", "r²SCAN+U+SOC single point with band energies, 2 runs (20 atoms, 32 k-points): 90 s (bands at 11 k-points) and 6.0 min (with a search for the band edges over many further k-points) on 16 vCPUs (AMD EPYC).", "Together these used 3.6 vCPU-hours."]}}